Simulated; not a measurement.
{"formula": "SrFeZnP", "space_group": "P4/nmm", "property": "plasma frequency and Fermi velocity", "method": {"name": "r²SCAN+rVV10", "program": "The DFT code and BoltzTraP2 26.3.1", "known_error": "In our tests on 28 metals, its plasma frequencies missed the measured ones by 13% in the median and were mostly too high, most of all in the magnets Fe and FeSn, at 1.7 and 2.6 times the measured."}, "notes": ["BoltzTraP2 interpolated the bands from 14675 irreducible k-points. The sums over the Fermi surface are at 300 K, without spin–orbit coupling, averaged over magnetic domains. The plasma frequency is Drude's, unscreened. All electrons are taken to have one mean free path λ, which isn't calculated. Correlations that make electrons heavier are left out.", "These are the figures of the magnetic order that is given, and can change much with that order.", "The remaining notes are on the crystal's structure and ground state.", "r²SCAN puts the magnetic metals Cr, Fe and Co too low in energy beside many of their compounds, so one that has been made can seem unstable, most of all where that element is among its competing phases.", "In square sheets of Fe in tetrahedra, r²SCAN gives moments that are too large, and often a gap. Real crystals with such sheets are mostly metals, with smaller moments or, as in FeSe and LiFeAs, no magnetic order.", "r²SCAN+rVV10 can give a metal moments that are too large, or that the real one lacks, and can choose the wrong order."], "caution": "The crystal's structure or ground state is in some doubt; see the notes after the results.", "values": {"plasma_frequency_eV": 4.05, "rms_fermi_velocity_1e5_m_per_s": 5.38, "resistivity_times_mean_free_path_1e-16_ohm_m2": 20.7, "lowest_plasma_frequency_eV": 1.44, "highest_plasma_frequency_eV": 4.85, "resistivity_times_mean_free_path_along_best_axis_1e-16_ohm_m2": 15.4, "resistivity_times_mean_free_path_along_worst_axis_1e-16_ohm_m2": 67.8}, "structure": {"origin_choice": 2, "cell": {"a": 3.774, "c": 11.477}, "sites": [["Sr", "2c", 0.25, 0.25, 0.2487], ["Fe", "2a", 0.75, 0.25, 0], ["Zn", "2b", 0.75, 0.25, 0.5], ["P", "2c", 0.25, 0.25, 0.8867]], "relaxed_in": "r²SCAN+rVV10", "starting_structure": "a calculated one from the Alexandria database"}, "ground_state": {"method": "r²SCAN+rVV10", "program": "dft", "energy_above_hull_meV_per_atom": 186, "magnetic_order": "antiferromagnetic"}, "notes_on_the_results": {"notes": ["The plasma frequency is 4.85 eV in the ab plane and 1.44 along c, with a root mean square of 4.05. On their own k-mesh, these sums have 0.44 states per eV and atom at the Fermi level.", "The resistivity times λ is 15.4 × 10⁻¹⁶ Ω m² in the ab plane and 67.8 along c, with a harmonic mean of 20.7.", "The remaining notes are on the crystal's structure and ground state.", "In its magnetic order, a distortion strains the crystal by up to 1.2%, which is averaged out in the structure that is given."]}, "run_times": {"this_property": ["r²SCAN+rVV10 single point with band energies, 44 runs (16 atoms, 294 k-points, spin-polarised): from 22 s (bands at 125 k-points) to 4.2 min (bands at 667 k-points) on 16 vCPUs, summing to 54 min.", "BoltzTraP2, band interpolation and Boltzmann transport, 5 runs (16 atoms): from 5 s (12 bands, 50 irreducible k-points) to 29 s (14 bands, 1,950 irreducible k-points) on 4 vCPUs (AMD EPYC), summing to 61 s.", "BoltzTraP2, band interpolation and Boltzmann transport, 2 runs (16 atoms, 14 bands): 1.8 min (5,228 irreducible k-points) and 16 min (14,675 irreducible k-points) on 32 vCPUs.", "Together these used 24 vCPU-hours."]}}